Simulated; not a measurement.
{"step": "SiF2N(CH3)2* → N(CH3)2* + SiF2*", "face": "CoSi₂(111)", "about": "Part of a network of reactions for the thermal atomic layer deposition of CoSi2 on itself. The slab was cut from the crystal at rev-vdW-DF2's lattice (a = 5.349 Å), and is 10.7 Å thick, with its lowest 50% of atoms held and Si outermost. In rev-vdW-DF2 it had the lowest surface energy of 18 endings of 9 low-index faces that aren't polar, each in its smallest cell, at chemical potentials midway between those of the film's equilibria with its two neighbouring solids. In rev-vdW-DF2's tests of this slab with Cl, CO and an adatom, a finer k-mesh than the energies' moved an energy of adsorption by up to 0.02 eV (1.6%), a wider cell (where the site was the same) by 0.01 eV (1.2%), and more held layers by 0.09 eV (7.5%), where the percentages are of those energies' mean size.", "method": "Plane-wave PAW DFT in our DFT code. rev-vdW-DF2 made the structures and vibrations, from starts that learned potentials proposed, and r²SCAN+rVV10, optB88-vdW and RPBE are single points on those structures. optB88-vdW is close kin to rev-vdW-DF2, so their agreement shows little, and RPBE has no dispersion, so it binds large fragments too weakly. A star marks what is adsorbed. Each fragment is alone in its cell on a clean face, where a film that grows is crowded and rough. Energies are electronic, with no zero-point energy unless they say so. The slab is Co36Si72, with its lowest 54 atoms held, in a cell of 1.12 nm² by 27.5 Å, with a dipole correction. Its k-mesh is 2×2 shifted for structures and 3×3 shifted for energies, which are extrapolated from a Gaussian smearing of 0.2 eV. Each energy had a search for lower electronic states. rev-vdW-DF2's also tested for a magnet, and the other methods have spin only where it found one. Wavenumbers are with the slab held still, so by the reduced mass the stretch of a bond to one of its atoms is too low, by up to about half where that atom is much the lighter. Reactants and products are each at their lowest found, and apart, from runs that aren't among those timed here. Atoms count as bonded within 1.22 times the sum of their covalent radii plus 0.1 Å, and hollows of different stacking aren't told apart.", "search": "The learned potential PET-MAD began 18 scans and 40 guesses with the bonds half made, and refined the lowest, which it also tried at 24 other places. Another learned potential climbed from 32 copies of the lowest tops. DFT tried 1 of the lowest paths, and a lower one may exist. Moves between sites and conformers are taken to be faster than the step. One calculator jumped between all these structures, which is the likely cause of any warning on its trajectory's energy.", "known_errors": ["Against 15 barriers of small molecules on Ru, Rh, Ir and NiAl, derived from measurements (three are those of functionals that match molecular beams, one of them RPBE), the mean absolute error was 0.41 eV (46% of the mean size) in rev-vdW-DF2, 0.50 (55%) in r²SCAN+rVV10, 0.35 (39%) in optB88-vdW and 0.16 (18%) in RPBE. On average rev-vdW-DF2 put the 7 from the gas 0.56 eV (77%) too low, the 5 splittings on the surface 0.29 eV (31%) too low and the 3 recombinations 0.28 eV (22%) too high. In rev-vdW-DF2, 29 differences between them of over 0.2 eV (0.87 on average) were 58% off, and 86% had the right sign. So rev-vdW-DF2 missed our pass mark (0.2 eV and 25%, with differences under 50% off and 85% right in sign). RPBE met it. Trends between faces are barely tested. No measured case had a halogen, a precursor or a large ligand, or was on Mo or a silicide.", "A random 162 steps were searched again on PET-MAD alone, about three times as hard and from another seed. In rev-vdW-DF2 its top was over 0.1 eV lower (about 14% of a typical barrier) in 24, and that much higher in 11. Only 10 of the lower ones were converged saddles that lead to the products, and those were at most 0.5 eV lower.", "As a test of the program alone, VASP made r²SCAN+rVV10 single points on the same structures for 1099 steps of smaller fragments without spin. Its barriers differed from our DFT code's by a mean 0.004 eV (0.6% of their mean size), and by at most 0.03."], "outcome": "The top is a saddle that was converged on DFT's forces, with a negative curvature along its mode. DFT relaxations from its two sides gave the structures before and after it. Those could stop at 0.05 eV/Å, so either may be a shelf and no true minimum.", "top_above_the_reactants_eV": {"rev-vdW-DF2": 0.93, "r²SCAN+rVV10": 0.98, "optB88-vdW": 0.91, "RPBE": 0.92, "range": "0.07 eV, 7% of their mean size (0.07 eV without RPBE)"}, "reaction_energy_eV": {"rev-vdW-DF2": 0.58, "r²SCAN+rVV10": 0.53, "optB88-vdW": 0.63, "RPBE": 0.58, "range": "0.10 eV, 17% of their mean size (0.10 eV without RPBE)", "signs": "agree"}, "rates": {"about": "By transition-state theory, at kT/h over the highest in free energy of the top and the two sides, with no tunnelling, diffusion or count of equivalent paths. Where two fragments meet, a constant is per site, and is to be multiplied by both coverages. The adsorbate's atoms vibrate harmonically on a rigid slab, with imaginary modes and those under 50 cm⁻¹ raised to that, which understates the entropy of what is loosely bound.", "°C": [200, 300, 400], "forward": {"rev-vdW-DF2_zero_point_change_to_the_top_eV": -0.06, "rev-vdW-DF2_prefactor_over_the_top_at_300_°C_per_s": "1.5e+13", "log10_rate_constant_per_s": {"rev-vdW-DF2": [3.8, 5.5, 6.7], "r²SCAN+rVV10": [3.3, 5.0, 6.3], "optB88-vdW": [4.0, 5.6, 6.8], "RPBE": [3.9, 5.6, 6.8], "range": [0.7, 0.6, 0.5], "range_without_RPBE": [0.7, 0.6, 0.5]}}, "backward": {"rev-vdW-DF2_zero_point_change_to_the_top_eV": -0.03, "rev-vdW-DF2_prefactor_over_the_top_at_300_°C_per_s": "7.9e+12", "log10_rate_constant_per_s": {"rev-vdW-DF2": [9.5, 10.1, 10.5], "r²SCAN+rVV10": [8.4, 9.2, 9.8], "optB88-vdW": [10.2, 10.7, 11.0], "RPBE": [9.5, 10.1, 10.6], "range": [1.8, 1.5, 1.2], "range_without_RPBE": [1.8, 1.5, 1.2]}}}, "in_rev-vdW-DF2": {"apart": {"SiF2N(CH3)2*": "N to 1 Si; Si to 1 Co and 2 Si", "N(CH3)2*": "N to 1 Co and 1 Si", "SiF2*": "Si to 1 Co and 1 Si"}, "along_the_path": {"before": {"eV_against_the_top_on_the_structures_mesh": -0.94, "parting_N5–Si10_Å": 1.87, "bonded": "N to 1 Si; Si to 1 Co and 2 Si"}, "top": {"eV_against_the_top_on_the_structures_mesh": 0.0, "parting_N5–Si10_Å": 2.92, "bonded": "N to 1 Si; Si to 1 Co and 2 Si"}, "after": {"eV_against_the_top_on_the_structures_mesh": -0.37, "parting_N5–Si10_Å": 3.5, "bonded": "N to 1 Co and 1 Si; Si to 1 Co and 1 Si"}}, "at_the_top": {"bonds_to_the_slab_Å": {"N5–Si(s)": [1.77], "Si10–Co(s)": [2.19], "Si10–Si(s)": [2.38, 2.85]}, "own_bonds_Å": {"C1–N5": 1.46, "N5–C6": 1.46, "Si10–F11": 1.61, "Si10–F12": 1.61}, "bader_charge_e": -0.56, "bader_charges_e": {"C1": 0.32, "N5": -1.38, "C6": 0.33, "Si10": 1.78, "F11": -0.86, "F12": -0.86}, "work_function_eV": {"clean": 5.15, "with_it": 4.84}, "d_band_centre_of_the_bonded_atoms_when_clean_eV": -1.26, "largest_move_of_a_slab_atom_Å": 0.24, "wavenumbers_cm-1": "86i 54 92 93 129 141 168 181 202 207 257 274 296 315 378 523 816 846 934 1034 1064 1109 1141 1230 1385 1407 1414 1425 1430 1454 2878 2892 2938 2948 3001 3014", "structure_Å": "C1 0.00 0.00 2.57; H2 -0.51 -0.06 3.54; H3 1.05 0.29 2.75; H4 -0.47 0.80 1.97; N5 -0.09 -1.29 1.88; C6 0.50 -2.36 2.67; H7 0.24 -3.34 2.24; H8 0.11 -2.32 3.70; H9 1.60 -2.28 2.71; Si10 -2.97 -0.87 1.63; F11 -2.73 -2.17 2.54; F12 -3.25 0.25 2.76; Si(s) -0.58 -1.49 0.20; Co(s) -2.48 -0.38 -0.45; Si(s) -4.60 -1.50 0.02"}}, "run_times": ["a search for a fragment's poses with the learned potential PET-MAD (120 atoms): 869 s on 16 vCPUs (AMD EPYC).", "a search for a step's saddles with the learned potential PET-MAD (120 atoms): 677 s on 16 vCPUs (Intel Xeon).", "rev-vdW-DF2 search for a saddle and its ends in our DFT code, with the learned potential PET-MAD choosing the steps (120 atoms): 633 s on 16 vCPUs (Intel Xeon).", "rev-vdW-DF2 relaxation of a slab in our DFT code (108 atoms): 32 s on 16 vCPUs (AMD EPYC).", "rev-vdW-DF2 single point on a slab in our DFT code, with a search for lower electronic states, 3 runs (108 to 120 atoms): 19 to 668 s each on 16 vCPUs (AMD EPYC).", "r²SCAN+rVV10 single point on a slab in our DFT code, with a search for lower electronic states, 2 runs (108 to 120 atoms): 115 to 237 s each on 16 vCPUs (AMD EPYC).", "optB88-vdW single point on a slab in our DFT code, with a search for lower electronic states, 2 runs (108 to 120 atoms): 45 to 65 s each on 16 vCPUs (AMD EPYC).", "RPBE single point on a slab in our DFT code, with a search for lower electronic states, 2 runs (108 to 120 atoms): 34 to 136 s each on 16 vCPUs (AMD EPYC, Intel Xeon).", "searches for saddles and their ends with a learned potential, and not DFT (120 atoms): 17 s on one shared H100.", "rev-vdW-DF2 force constants of an adsorbate by finite differences in our DFT code, 2 runs (120 atoms): 516 to 1,340 s each on 16 vCPUs (AMD EPYC, Intel Xeon)."]}